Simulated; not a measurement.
{"formula": "Rb2TlPbF6", "space_group": "C2", "property": "refractive index and optical absorption", "method": {"name": "r²SCAN by independent particles, moved to HSE06's gap, without excitons, local fields, phonons or spin–orbit coupling", "program": "dft", "known_error": "In our test on PbTe, whose gap spin–orbit coupling nearly closes, this method falsely made it a solar cell of 28% efficiency."}, "notes": ["Spin–orbit coupling, which is left out, may change the gap and this spectrum.", "The onsets share the error of HSE06's gap. We have no test on such magnets, and in our tests on 44 magnetic insulators of 3d metals HSE06 missed the measured gap by 0.7 eV on average.", "The remaining notes are on the crystal's structure and ground state.", "r²SCAN can choose the wrong magnetic order, or give one to a crystal that really has none."], "caution": "Some of these results are doubtful; see the notes after them.", "structure": {"cell": {"a": 11.354, "b": 6.592, "c": 6.683, "beta": 125.61}, "sites": [["Rb", "4c", 0.2486, 0, 0.2353], ["Tl", "2a", 0, 0.5122, 0], ["Pb", "2b", 0, 0.0118, 0.5], ["F", "4c", 0.0532, 0.257, 0.8068], ["F", "4c", 0.0555, 0.7573, 0.8029], ["F", "4c", 0.2508, 0.0514, 0.6554]], "relaxed_in": "r²SCAN", "starting_structure": "a calculated one from the Alexandria database"}, "values": {"refractive_index_at_long_wavelengths": 2.49, "electronic_permittivity": 6.18, "refractive_index_at_589_nm": 1.29, "refractive_index_at_589_nm_by_polarisation": {"at 19° from c": 0.91, "along b": 1.4, "at 16° from a": 1.49}, "birefringence_at_long_wavelengths": 0.374, "birefringence_at_589_nm": 0.571, "abbe_number": null, "onset_of_direct_absorption_at_1_per_μm_eV": 1.17, "onset_above_band_gap_eV": 0.35, "onset_of_direct_absorption_at_10_per_μm_eV": 1.17, "direct_absorption_at_589_nm_per_μm": 0.0088, "efficiency_of_an_ideal_solar_cell_0.5_μm_thick_by_direct_absorption_percent": 15.4}, "ground_state": {"method": "r²SCAN", "program": "dft", "energy_above_hull_meV_per_atom": 95, "magnetic_order": "antiferromagnetic"}, "notes_on_the_results": {"notes": ["Spin–orbit coupling takes much of r²SCAN's gap, so this spectrum, which lacks it, may be far from the real one.", "Every transition is moved up by 0.72 eV, which makes the least direct gap 1.17 eV, as in HSE06. The band gap in HSE06 is 0.82 eV, and without phonons nothing is absorbed between the two.", "The transition across r²SCAN's least direct gap is weak: its Kane energy 2|p|²/m is 0.97 eV, as a mean over polarisations. No transition at that point up to 3.0 eV higher has a mean Kane energy of 1 eV. But absorption is strong just above that gap, so the transition across the least direct gap doesn't describe the edge.", "Up to 8 eV, the mean ε₂, smoothed by 0.1 eV, has peaks of 22 at 1.3 eV, 2.2 at 2.6 eV, 2.8 at 5.3 eV and 1.6 at 7.3 eV.", "Light of 589 nm lies above the direct gap, so the index there is the real part of a complex one, which we haven't tested and which can change fast with the wavelength. The mean index rises by 0.9547 from 656 to 486 nm, for an Abbe number of 0.3, which doesn't count, since the crystal absorbs at or near those wavelengths.", "Sunlight (AM1.5G) offers 53.2 mA/cm² above the band gap of 0.82 eV, of which a film 500 nm thick on a mirror, with no reflection at its front, absorbs 32.0 by direct transitions. With only the radiative loss of a perfect absorber with that gap, a film's efficiency would be 15.4%. With so indirect a gap a real film also absorbs with a phonon's help, as silicon does, and could be far more efficient. That is as uncertain as the absorption near the edge.", "The shift exceeds the gap that it corrects, so the strength of the absorption near the edge is uncertain. Where that absorption is strong, the index is uncertain too, even at long wavelengths. In a magnet one shift for all transitions is crude, and those within an ion's own shell, which colour many such crystals, are missing. With Tl and Pb, spin–orbit coupling could lower the edge by anything from almost nothing to about 1.2 eV, and no value from this spectrum is corrected for that. If p, d or f levels of Tl and Pb form a band edge, spin–orbit coupling mixes them, which can brighten a weak or forbidden transition, though not one that parity forbids.", "The remaining notes are on the crystal's structure and ground state.", "In r²SCAN, a gap as narrow as this crystal's is often half the real one, or less."]}, "run_times": {"this_property": ["HSE06 single point with band energies (20 atoms, 24 k-points, bands at 4 k-points, spin-polarised): 1.8 min on 16 vCPUs (Intel Xeon).", "r²SCAN single point with independent-particle optics (20 atoms, 96 k-points, 48-point k-mesh for the optics, 165 bands, k·p interpolation between the k-points, spin-polarised): 1.7 min on 16 vCPUs (Intel Xeon).", "r²SCAN single point with independent-particle optics (20 atoms, 96 k-points, 1 k-point for the optics, 25 empty bands, spin-polarised): 41 s on 16 vCPUs (Intel Xeon).", "Together these used 67 vCPU-minutes."]}}